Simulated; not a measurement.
{"formula": "CsKNa2Li12Si4O16", "space_group": "I4/m", "property": "effective masses", "method": {"name": "r²SCAN without spin–orbit coupling or phonons, as the bare bands' conductivity masses, averaged over each edge's carriers at 300 K", "program": "The DFT code and BoltzTraP2 26.3.1", "known_error": "We have no test on bands as narrow as its holes', whose masses depend strongly on the functional, and whose real carriers often hop as small polarons, while in our tests the electrons' masses of 12 semiconductors were 8% off HSE06's."}, "notes": ["A carrier's mass is the harmonic mean over directions.", "The distance to the next band is the least at one k-point, among the states within 0.1 eV of the edge.", "Coordinates of k are in the reciprocal axes of the conventional cell.", "The remaining notes are on the crystal's structure and ground state.", "The gap in r²SCAN is typically 20 to 30% too narrow, by our tests."], "structure": {"cell": {"a": 10.995, "c": 6.363}, "sites": [["Cs", "2a", 0, 0, 0], ["K", "2b", 0, 0, 0.5], ["Na", "4d", 0, 0.5, 0.25], ["Li", "8h", 0.0747, 0.289, 0], ["Li", "16i", 0.1135, 0.7572, 0.2585], ["Si", "8h", 0.2142, 0.5789, 0], ["O", "8h", 0.0979, 0.6716, 0], ["O", "8h", 0.1626, 0.4383, 0], ["O", "16i", 0.0956, 0.2058, 0.2846]], "relaxed_in": "r²SCAN", "starting_structure": "a calculated one from the Materials Project"}, "values": {"electron_mass_mₑ": 0.55, "electron_masses_by_direction_mₑ": {"in the ab plane": 0.53, "along c": 0.59}, "electron_density_of_states_mass_mₑ": 0.54, "effective_density_of_conduction_states_at_300_K_per_cm3": 1e+19, "conduction_bottom_at": "Γ", "distance_to_the_next_conduction_band_eV": 0.89, "hole_mass_mₑ": 5.5, "hole_masses_by_direction_mₑ": {"in the ab plane": 5.7, "along c": 5.1}, "hole_density_of_states_mass_mₑ": 6.7, "effective_density_of_valence_states_at_300_K_per_cm3": 4.3e+20, "valence_top_at": "near k = (0, 0, 0.33)", "distance_to_the_next_valence_band_eV": 0.01}, "ground_state": {"method": "r²SCAN", "program": "dft", "energy_above_hull_meV_per_atom": 0, "magnetic_order": "none"}, "run_times": {"this_property": ["r²SCAN single point with band energies, 5 runs (36 atoms, 32 k-points): from 10 s (bands at 28 k-points) to 37 s (bands at 320 k-points) on 16 vCPUs (AMD EPYC), summing to 2.1 min.", "r²SCAN single point with band energies (36 atoms, 32 k-points, bands at 1 k-point): 17 s on 4 vCPUs (AMD EPYC).", "BoltzTraP2, band interpolation and Boltzmann transport (36 atoms, 10 bands, 290 irreducible k-points): 5 s on 4 vCPUs (Intel Xeon).", "Together these used 35 vCPU-minutes."]}}